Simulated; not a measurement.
{"formula": "Nb5Si3", "space_group": "P6_3/mcm", "property": "dilute substitutional solute", "of": {"solute": "P"}, "method": {"name": "r²SCAN supercell, relaxed in a fixed cell and corrected for its strain", "program": "dft", "known_error": "In pure non-magnetic metals, plain r²SCAN missed 22 measured heats of solution by 0.13 eV on average and up to 0.5, 32 changes of volume by 0.6 Å³ and up to 3.8, with transition metals' the worst, and 18 bindings with a vacancy by 0.07 eV and up to 0.2, and all three heats at saturation were 0.3 to 0.7 eV too high; no compound was checked."}, "notes": ["One atom of P took the place of one of Si or Nb in a supercell of 96 atoms that repeats every 10.5 Å, and the atoms were relaxed in the fixed cell. Each of three unlike sites was calculated.", "An element's sites are numbered in the order in which the structure lists them.", "The remaining notes are on the crystal's structure and ground state.", "A real form can lie above another if it is made at high pressure or temperature. DFT can also misrank two forms, as r²SCAN puts rutile above anatase, and hcp Co above bcc."], "structure": {"cell": {"a": 7.557, "c": 5.25}, "sites": [["Nb", "4d", "1/3", "2/3", 0], ["Nb", "6g", 0.2506, 0, 0.25], ["Si", "6g", 0.607, 0, 0.25]], "relaxed_in": "r²SCAN", "starting_structure": "a calculated one from the Materials Project"}, "values": {"replaces": "Si", "heat_of_solution_from_its_element_eV": -2.02, "chemical_potential_of_the_replaced_atom_for_that_heat_from_its_element_eV": -1.37, "heat_of_solution_at_saturation_eV": 0.25, "change_of_volume_Å3_per_solute_atom": -2.0}, "ground_state": {"method": "r²SCAN", "program": "dft", "energy_above_hull_meV_per_atom": 107, "magnetic_order": "none"}, "notes_on_the_results": {"notes": ["Its heat of solution on Si is −2.02 eV, counted from black P (space group Cmce; measured enthalpies usually start from red P or else from white P, which lies higher), so dissolving it gives off heat. By these energies the host lies above a mixture of other phases, and so can't grow in equilibrium. The conditions that those would set stand in for its growth, with a chemical potential, counted from the element at 0 K, of −1.37 eV for Si. The heat would be −0.20 eV on Nb2 and 1.66 eV on Nb1. At saturation the heat on Si is 0.25 eV, with chemical potentials, counted from the elements at 0 K, of −2.27 eV for P and −1.37 eV for Si, in equilibrium with solid Nb₂Si (structure by analogy) and solid Nb₂P from the Materials Project. That heat depends on how stable solid Nb₂Si really is, for which only a predicted structure was used. The higher the heat at saturation, the less dissolves. The host lies 46 meV per atom above its competing phases of other formulas, and is taken as level with them for the chemical potentials, which is a convention: setting them by the host and some of those phases could move a heat by many times that much.", "With the P on Si, relaxing moves the nearest atoms: 9 Nb by between 0.10 Å inwards and 0.26 Å outwards; 2 Si by 0.06 Å outwards on average. The P ends 0.10 Å off the site, and as nearest neighbours has 9 Nb at 2.55 to 3.13 Å and 2 Si at 3.19 Å. By the cell's stress and the host's bulk modulus, each atom of P would shrink the crystal by 2.0 Å³, or 13% of a mean atom's volume. The solute is set against the supercell relaxed without it, which lies 0.08 eV under the undistorted crystal. This state has no moments, and no run started with one on the solute.", "On Nb2 the P would change the volume by +5.8 Å³, ends 2.04 Å off the site, and has 5 Nb at 2.40 to 2.55 Å. On Nb1 it would change the volume by −4.7 Å³, ends 0.64 Å off the site, and has 4 Si at 2.39 to 2.79 Å and 4 Nb at 2.50 to 2.61 Å.", "No site between the atoms was calculated. Each cell was relaxed again after the P had been pushed 0.3 Å off its place, so that no symmetry could hold it. That lowered the cell's energy by 0.03 eV for the lone P on Si, 1.78 eV for the lone P on Nb2 and 0.37 eV for the lone P on Nb1, and the results above are for those forms. A lower form may still have been missed. Zero-point motion and the entropy of vibrations are left out.", "The remaining notes are on the crystal's structure and ground state.", "The crystal lies 107 meV per atom above another structure of this formula, a measured one (COD 1528784) in space group I4/mcm."]}, "run_times": {"this_property": ["Choice of a supercell: 2 s on 16 vCPUs (AMD EPYC).", "r²SCAN single point, 21 runs: from 11 s (16 atoms, 900 k-points) to 9.9 min (96 atoms, 150 k-points) on 16 vCPUs, summing to 84 min.", "r²SCAN relaxation in a fixed cell, 12 runs (96 atoms, 12 k-points): from 41 s (5 steps) to 4.1 min (15 steps) on 16 vCPUs (AMD EPYC), summing to 27 min.", "Together these used 30 vCPU-hours.", "Its runs, timed or not, include those on the perfect crystal, but not any shared ones behind its elements' energies and its competing phases."]}}